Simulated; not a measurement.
{"formula": "SrYCuTeSe2", "space_group": "Cmcm", "property": "spin–orbit splittings at the band edges", "method": {"name": "r²SCAN with spin–orbit coupling", "program": "dft", "known_error": "In our tests on 11 semiconductors with no atom heavier than tellurium, r²SCAN's split-off energies were typically 5% under the measured ones (in Carrier and Wei, arXiv:cond-mat/0403409), while its gaps are usually too narrow, and its spin splittings have had only one test against measurement (Sakano et al., arXiv:1205.3005)."}, "notes": ["The bands, and so the gap, were made self-consistent with spin–orbit coupling, with no atom moved.", "The crystal has an inversion, which with time reversal keeps every level twofold, so no band's spins are split.", "Coordinates of k are in the reciprocal axes of the conventional cell.", "The remaining notes are on the crystal's structure and ground state.", "r²SCAN+rVV10 puts Cu's and Ag's filled d levels too high, so such a compound's gap is typically 0.6 to 1.1 eV too narrow, and can close."], "caution": "Some of these results are doubtful; see the notes after them.", "values": {"r²SCAN_gap_without_the_coupling_eV": 1.1, "r²SCAN_gap_with_the_coupling_eV": 1.01, "valence_top_at": "Γ", "conduction_bottom_at": "zone-boundary point k = (0, 1, 0)", "valence_spin_splitting_meV": 0, "valence_spin_splitting_coefficient_α_eV_Å": 0, "conduction_spin_splitting_meV": 0, "conduction_spin_splitting_coefficient_α_eV_Å": 0}, "structure": {"cell": {"a": 4.127, "b": 13.916, "c": 11.101}, "sites": [["Sr", "4c", 0, 0.2251, 0.25], ["Y", "4a", 0, 0, 0], ["Cu", "4c", 0, 0.5261, 0.25], ["Te", "4c", 0, 0.9097, 0.25], ["Se", "8f", 0, 0.3689, 0.5724]], "relaxed_in": "r²SCAN+rVV10", "starting_structure": "a calculated one from the Open Quantum Materials Database"}, "ground_state": {"method": "r²SCAN+rVV10", "program": "dft", "energy_above_hull_meV_per_atom": 31, "magnetic_order": "none"}, "notes_on_the_results": {"notes": ["Without the coupling, the valence edge at Γ has three levels within 474 meV. With it, the second pair of levels there lies 240 meV lower than the first, and the third 644 meV lower. The closest fit to one threefold level has a split-off energy of 372 meV. That doesn't count as a value, since levels so far apart may be unrelated, and fit by chance.", "Without the coupling, the conduction edge isn't a threefold level that lies clear of the other bands, so it gets no split-off energy."]}, "run_times": {"this_property": ["r²SCAN single point, 2 runs (12 atoms): 10 s (40 k-points) and 20 s (144 k-points) on 4 vCPUs (AMD EPYC).", "r²SCAN single point with band energies, 2 runs (12 atoms, 40 k-points): 16 s (bands at 8 k-points) and 36 s (bands at 52 k-points) on 4 vCPUs (AMD EPYC).", "r²SCAN+SOC single point with band energies (12 atoms, 40 k-points, with a search for the band edges over many further k-points): 23 s on 16 vCPUs (AMD EPYC).", "Together these used 12 vCPU-minutes."]}}